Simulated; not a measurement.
{"formula": "Zr2TiAgC", "space_group": "P4/mmm", "property": "Bader charges", "method": {"name": "r²SCAN, with Bader's analysis of the density", "program": "our DFT code", "known_error": "In our tests on over 100 crystals, our DFT code's and VASP's mean charges of an element differed by 0.01 e in the median, and by about 0.3 e at most, in perchlorates, where our DFT code's match a calculation with all the electrons."}, "notes": ["A Bader charge is not an oxidation state: in a salt it's usually smaller, and in an alloy it also counts how the atoms share the space.", "Our own script averages the atoms' charges, and gives any maximum of the density on a bond between two like atoms of a non-metal or metalloid to those atoms.", "Electrons between the atoms, as in an electride, count as an atom's unless the density has a maximum there."], "structure": {"cell": {"a": 4.531, "c": 4.216}, "sites": [["Zr", "2e", 0, 0.5, 0.5], ["Ti", "1a", 0, 0, 0], ["Ag", "1c", 0.5, 0.5, 0], ["C", "1b", 0, 0, 0.5]], "relaxed_in": "r²SCAN", "starting_structure": "a calculated one from the Alexandria database"}, "values": {"mean_charges_e": {"Zr": 1.52, "Ti": 1.28, "Ag": -1.92, "C": -2.4}, "mean_basin_volumes_Å3": {"Zr": 15.2, "Ti": 12.2, "Ag": 29.2, "C": 14.7}}, "ground_state": {"method": "r²SCAN", "program": "our DFT code", "energy_above_hull_meV_per_atom": 97, "magnetic_order": "none"}, "run_times": {"this_property": ["Our DFT code, r²SCAN single point with Bader charges (5 atoms, 1,008 k-points): 22 s on 4 vCPUs (Intel Xeon)."]}}